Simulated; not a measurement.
{"formula": "C24H42As2Cl2Pd", "space_group": "P-1", "property": "band gap", "method": {"name": "HSE06, without phonons or spin–orbit coupling, but for the values that name the coupling", "program": "dft", "known_error": ""}, "notes": ["If this gap lies between the filled and the empty d levels of Pd, excitations within that shell can absorb light far below it.", "Coordinates of k are in the reciprocal axes of the conventional cell."], "values": {"band_gap_eV": 3.55, "gap_type": "direct", "valence_top_at": "zone-boundary point k = (0, 0.5, 0)", "conduction_bottom_at": "zone-boundary point k = (0, 0.5, 0)", "least_direct_gap_eV": 3.55, "band_gap_with_spin_orbit_eV": 3.51}, "structure": {"cell": {"a": 7.835, "b": 9.197, "c": 9.991, "alpha": 69.11, "beta": 82.23, "gamma": 76.94}, "sites": [["Pd", "1a", 0, 0, 0], ["C", "2i", 0.0785, 0.1358, 0.2725], ["C", "2i", 0.0974, 0.6665, 0.3369], ["C", "2i", 0.2068, 0.5557, -0.0046], ["C", "2i", 0.2187, 0.5303, 0.4314], ["C", "2i", 0.2313, 0.0115, 0.3395], ["C", "2i", 0.2768, 0.5531, 0.558], ["C", "2i", 0.2683, 0.393, 0.4064], ["C", "2i", 0.2745, 0.9853, 0.472], ["C", "2i", 0.3356, 0.6638, 0.9611], ["C", "2i", 0.3396, 0.9215, 0.2491], ["C", "2i", 0.3935, 0.7343, 0.8266], ["C", "2i", 0.394, 0.6907, 0.085], ["As", "2i", 0.2047, 0.8172, 0.1707], ["H", "2i", -0.0186, 0.0855, 0.2423], ["H", "2i", 0.0074, 0.6283, 0.288], ["H", "2i", 0.0172, 0.7406, 0.3956], ["H", "2i", 0.0122, 0.1978, 0.3455], ["H", "2i", 0.0835, 0.6041, 0.0443], ["H", "2i", 0.1213, 0.221, 0.1721], ["H", "2i", 0.1625, 0.5808, 0.6273], ["H", "2i", 0.1765, 0.5382, 0.8994], ["H", "2i", 0.1994, 0.0521, 0.5378], ["H", "2i", 0.2237, 0.3752, 0.3163], ["H", "2i", 0.2592, 0.4397, 0.0719], ["H", "2i", 0.3635, 0.4475, 0.6218], ["H", "2i", 0.3529, 0.2931, 0.4773], ["H", "2i", 0.344, 0.6535, 0.525], ["H", "2i", 0.3492, 0.7136, 0.738], ["H", "2i", 0.3886, 0.8985, 0.518], ["H", "2i", 0.3951, 1.0006, 0.151], ["H", "2i", 0.4479, 0.8329, 0.3058], ["H", "2i", 0.4349, 0.579, 0.1716], ["H", "2i", 0.4844, 0.8149, 0.8007], ["H", "2i", 0.5005, 0.7572, 0.0537], ["Cl", "2i", 0.2232, 0.139, 0.8922]], "relaxed_in": "r²SCAN+rVV10", "starting_structure": "a measured one from the Crystallography Open Database"}, "ground_state": {"method": "r²SCAN+rVV10", "program": "dft", "energy_above_hull_meV_per_atom": 130, "band_gap_eV": 2.56, "magnetic_order": "none"}, "notes_on_the_results": {"notes": ["The valence bands are as high at the zone-boundary point k = (0, 0, 0.5), to within 0.01 eV.", "The conduction bands are as low at the zone-boundary point k = (0, 0.5, 0.5), to within 0.01 eV.", "The gap with spin–orbit coupling is HSE06's, less the 0.04 eV that the coupling takes from the gap in r²SCAN on this structure."]}, "run_times": {"this_property": ["HSE06 single point with band energies (71 atoms, 18 k-points, bands at 6 k-points): 66 s on 32 vCPUs (Intel Xeon).", "r²SCAN single point, 2 runs (71 atoms): 14 s (18 k-points) and 36 s (64 k-points) on 16 vCPUs (Intel Xeon).", "r²SCAN single point with band energies, 2 runs (71 atoms, 18 k-points): 39 s (bands at 30 k-points) and 49 s (bands at 76 k-points) on 16 vCPUs (Intel Xeon).", "r²SCAN+SOC single point with band energies (71 atoms, 18 k-points, with a search for the band edges over many further k-points): 47 s on 16 vCPUs (Intel Xeon).", "Together these used 85 vCPU-minutes.", "Of these, the runs added for a study of the band edges with spin–orbit coupling (methods run: r²SCAN, r²SCAN+SOC) used 49 vCPU-minutes.", "A calculation may also rest on runs that weren't added for it."]}}